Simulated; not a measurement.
{"formula": "Fe14O15", "space_group": "P-1", "property": "refractive index and optical absorption", "method": {"name": "r²SCAN+U by independent particles, moved to HSE06's gap, without excitons, local fields, phonons or spin–orbit coupling", "program": "dft", "known_error": "We have no test on magnets, and in our tests on 54 other crystals with direct gaps over 1.2 eV, it missed the refractive index measured below the gap by 3% on average."}, "notes": ["In a magnet one shift for all transitions is crude, and those within an ion's own shell, which colour many such crystals, are missing.", "The onsets share the error of HSE06's gap. In our tests on 44 magnetic insulators of 3d metals, HSE06 missed the measured gap, mostly an edge of absorption, by 0.7 eV on average, and was usually too wide.", "The remaining notes are on the crystal's structure and ground state.", "In our tests on oxides, the gap in r²SCAN with a U missed measured ones by 0.5 eV on average, and was about as often too wide as too narrow.", "r²SCAN+U can choose the wrong magnetic order, or give one to a crystal that really has none.", "With a U, an order of the d orbitals can distort a crystal far more than it really does."], "caution": "The crystal's structure or ground state is in some doubt; see the notes after the results.", "structure": {"cell": {"a": 6.807, "b": 6.823, "c": 8.019, "alpha": 114.44, "beta": 114.88, "gamma": 90.29}, "sites": [["Fe", "2i", 0.0416, 0.431, 0.6764], ["Fe", "2i", 0.1194, 0.304, 0.0007], ["Fe", "2i", 0.1605, 0.1682, 0.3208], ["Fe", "2i", 0.2441, 0.0412, 0.6729], ["Fe", "2i", 0.3023, 0.8813, 0.9974], ["Fe", "2i", 0.3706, 0.7602, 0.3264], ["Fe", "2i", 0.4302, 0.6312, 0.6736], ["O", "1a", 0, 0, 0], ["O", "2i", 0.0914, 0.8851, 0.3464], ["O", "2i", 0.112, 0.7311, 0.6503], ["O", "2i", 0.1723, 0.6104, 0.9893], ["O", "2i", 0.263, 0.4572, 0.333], ["O", "2i", 0.3322, 0.3256, 0.6382], ["O", "2i", 0.3756, 0.1692, 0.9831], ["O", "2i", 0.4564, 0.0817, 0.3306]], "relaxed_in": "r²SCAN+U (U = 2.5 eV on Fe)", "starting_structure": "a calculated one from the Materials Project"}, "values": {"refractive_index_at_long_wavelengths": 2.28, "electronic_permittivity": 5.21, "refractive_index_at_589_nm": 2.2, "refractive_index_at_589_nm_by_polarisation": {"at 57° from c": 1.71, "at 47° from b": 2.32, "at 41° from c": 2.54}, "birefringence_at_long_wavelengths": 0.116, "birefringence_at_589_nm": 0.832, "abbe_number": null, "onset_of_direct_absorption_at_1_per_μm_eV": 1.92, "onset_above_band_gap_eV": 0.01, "onset_of_direct_absorption_at_10_per_μm_eV": 1.95, "direct_absorption_at_589_nm_per_μm": 7.9, "efficiency_of_an_ideal_solar_cell_0.5_μm_thick_by_direct_absorption_percent": 20.8}, "ground_state": {"method": "r²SCAN+U", "program": "dft", "energy_above_hull_meV_per_atom": 29, "magnetic_order": "antiferromagnetic"}, "notes_on_the_results": {"notes": ["Every transition is moved up by 0.50 eV, which makes the least direct gap 1.92 eV, as in HSE06. That is also its band gap, to within 0.02 eV.", "The transition across r²SCAN+U's least direct gap is weak: its Kane energy 2|p|²/m is 0.03 eV, as a mean over polarisations. Several states lie at each end, and the Kane energy is summed over those at one end. No transition at that point up to 3.0 eV higher has a mean Kane energy of 1 eV. But absorption is strong just above that gap, so the transition across the least direct gap doesn't describe the edge.", "Some polarisation reaches 1 per μm at 1.92 eV, and at 2.74 eV all of them do, a spread of 0.82 eV. The first polarisation lies at 56° from a and the last at 58° from c, 53° apart. In between, the strongest absorption falls back to 0.00 per μm, at 2.53 eV.", "Up to 9 eV, the mean ε₂, smoothed, has peaks of 2.2 at 2.0 eV, 4.0 at 4.3 eV, 5.4 at 5.8 eV and 4.9 at 7.1 eV.", "Light of 589 nm lies above the direct gap, so the index there is the real part of a complex one, which we haven't tested and which can change fast with the wavelength. The mean index doesn't rise from 656 nm to 486, where it is 2.79 and 2.33, so it has no Abbe number.", "Sunlight (AM1.5G) offers 16.8 mA/cm² above the band gap of 1.91 eV, of which a film 500 nm thick on a mirror, with no reflection at its front, absorbs 14.1. With only the radiative loss of a perfect absorber with that gap, a film's efficiency would be 20.8%.", "The remaining notes are on the crystal's structure and ground state.", "The crystal's relaxation began in space group I4/m with 29 atoms in the primitive cell, and didn't keep that symmetry.", "The lowest calculated mixture of competing phases rests on the fitted energy of Fe, with which that metal's compounds are usually off by 0.1 eV for each of its atoms, and seldom by over 0.3. Alloys and other metal-rich compounds of Fe are left out in r²SCAN+U, and one of them might lower the mixture."]}, "run_times": {"this_property": ["HSE06 single point with band energies (58 atoms, 8 k-points, bands at 5 k-points, spin-polarised): 1.8 min on 32 vCPUs (AMD EPYC).", "r²SCAN+U single point with independent-particle optics (58 atoms, 80 k-points, 283 empty bands, spin-polarised): 87 min on 32 vCPUs (AMD EPYC).", "r²SCAN+U single point with independent-particle optics (58 atoms, 80 k-points, 1 k-point for the optics, 210 empty bands, spin-polarised): 15 min on 16 vCPUs (AMD EPYC).", "Together these used 51 vCPU-hours."]}}